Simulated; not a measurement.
{"property": "adsorption energy", "adsorbate": "HNMe2", "adsorbate_name": "dimethylamine", "adsorbate_formula": "C2H7N", "surface": "bare cubic TaN(100), distorted", "series": ["Adsorption of ammonia and the methylamines on bare cubic TaN(100), distorted, changing the number of methyl groups", "Adsorption of the secondary amines on bare cubic TaN(100), distorted, changing the alkyl groups", "Adsorption of HNMe2 on the bare (100) faces of cubic nitrides and carbides, changing the compound"], "definition": "The energy of the slab with one adsorbate, less those of the relaxed clean slab and the free adsorbate, so that a negative one means binding. It has no zero-point, thermal or spin–orbit term.", "method": "Plane-wave PAW DFT, with a dipole correction and Gaussian smearing of 0.2 eV, extrapolated to none. r²SCAN+rVV10 relaxed the slabs at a cutoff of 570 eV with a Γ-centred 3×3 mesh. rev-vdW-DF2 and vdW-DF2 each relaxed the lowest structure and its references again, with no search of its own (so a looser form may be lower in it) and with the slab scaled to its own lattice, at 510 eV (570 for vdW-DF2). The free adsorbate is in a box, at Γ with 0.01 eV of smearing, relaxed from a conformer that the learned potential OrbMol chose. The DFT code's cutoffs are the middle of a smooth edge, and its single points have its search for lower electronic states. The slab's runs have no spin.", "slab": "The slab was cut from the bulk crystal, with 3 atomic layers. The lowest is held at the bulk's places. The best arrangements from annealing with the learned potential PET-MAD-S were at most 0.01 eV lower in DFT. Its cell has 48 Ta and 48 N, and one adsorbate on one side, which is 0.65 per nm².", "search": "The learned potential PET-MAD with D3 and another learned potential proposed poses from 240 starts and 48 further moves. DFT took a few steps in 10 trials, and went on to relax 4. The search was for the whole molecule, and didn't look for its reactions, whose products may lie much lower. Starts were put in contact, so a barrier may lie between the gas and a structure here.", "known_errors": "Against 5 measured energies of small molecules on RuO₂, IrO₂ and TiN, r²SCAN+rVV10 failed our check. It missed them by 0.47 eV on average (41% of their mean), mostly binding too strongly. The other methods' errors in the energies were 31% in rev-vdW-DF2, 17% in vdW-DF2 and 36% in RPBE. Against the RPA on its own structures, on Cu, Ru, Mo and TiN, r²SCAN+rVV10 bound molecules more strongly by 0.42 eV on average (44%, in 38 cases), and atoms and radicals by 0.45 eV (12%, in 17). rev-vdW-DF2 did so by 21% and 13%. In 70 random cases, two searches that were at least as thorough as this one differed by over 0.05 eV in five (by up to 1.2 eV, or about 50%), and in a sixth only one of them found a minimum with the molecule whole. So a lower structure is missed in a few per cent or more. In 25 cases, 1.3 to 2 times the area moved the energy by 0.02 eV on average (1%), and 0.19 at most. On ten metallic faces two more held layers moved CO's and O's energies by 0.06 eV on average (2%), and by 0.13 at most. ", "notes": ["Real cubic TaN has vacancies. This perfect, thin slab distorts, which lifts one top N in four and lowers the energy by about 0.17 eV for each top Ta. That pattern is this cell's, not a measured one, and an adsorbate can change it.", "The energies here count from a higher, metastable form."], "adsorption_energy_eV": {"r²SCAN+rVV10": -1.6, "rev-vdW-DF2": -1.45, "vdW-DF2": -1.28}, "agreement": "The 3 functionals agree on the sign. They span 0.32 eV, or 20% of r²SCAN+rVV10's value.", "log10_of_the_desorption_rate_per_s": {"about": "Only an estimate, which takes the binding energy for the barrier. Its prefactor of 1e16 per second is assumed, and could be off by two or three powers of ten. Each 0.1 eV of error in the energy is about another, and r²SCAN+rVV10 mostly binds too strongly, so the true rate is probably higher, and may lie outside the range. A reaction may come first.", "150 °C": {"r²SCAN+rVV10": -3, "range_over_the_functionals": [-3, 1]}, "300 °C": {"r²SCAN+rVV10": 2, "range_over_the_functionals": [2, 5]}}, "in_r²SCAN+rVV10": {"geometry": {"about": "A bond here is a distance within 0.4 Å of the sum of two covalent radii, or 0.3 Å with H.", "binding": "Its N is bonded to 1 Ta of the surface.", "bonds_to_the_surface": {"adsorbate N (which had bonds to 2 C and 1 H) to surface Ta (which had 5 N among its neighbours)": {"ang": [2.34], "bond_index_ICOBI": [0.39]}}, "height_of_its_lowest_N_over_the_outermost_N_ang": 1.72, "its_most_changed_bonds_free_and_adsorbed_ang": {"C–N": [[1.452, 1.475], [1.452, 1.474]], "N–H": [[1.012, 1.022]]}, "angles_free_and_adsorbed_deg": {"at its bonded N": [[109.4, 109.4, 112.1], [107.0, 108.4, 109.5]]}, "largest_move_in_the_slab_but_for_H_ang": {"Ta": 0.1}, "shortest_distance_to_its_periodic_images_ang": 8.7}, "parts_of_the_energy_eV": {"straining_the_slab": 0.12, "straining_the_adsorbate": 0.03, "joining_the_two_in_those_shapes": -1.75}, "rVV10's_term_within_the_whole_eV": -0.37, "bader_charges_e": {"net_on_the_adsorbate's_atoms": 0.02, "at_its_closest_bonds_before_and_after": {"adsorbate N (which had bonds to 2 C and 1 H)": [-1.03, -1.1], "surface Ta (which had 5 N among its neighbours)": [1.81, 1.92]}}, "dipole_of_the_free_adsorbate_debye": 0.97, "work_function_clean_and_covered_eV": [3.35, 2.83], "d_band_centre_of_the_clean_site_from_the_fermi_level_eV": {"Ta": 0.54}, "other_relaxed_structures": [{"binding": "Its N is bonded to 1 Ta of the surface.", "closest_bonds": ["adsorbate N (which had bonds to 2 C and 1 H) to surface Ta (which had 5 N among its neighbours), 2.34 Å"], "energy_from_the_same_zero_eV": -1.55}], "structure": {"about": "In Å, from the slab's nearest atom, with z along the outward normal.", "cell_ang": [[12.409, 0.0, 0.0], [0.0, 12.409, 0.0], [0.0, 0.0, 26.0]], "adsorbate": ["C 0.08 1.44 2.96", "N 0.08 0.10 2.34", "C 1.10 -0.74 2.99", "H -0.77 2.02 2.58", "H 0.01 1.37 4.05", "H 1.01 1.95 2.70", "H -0.83 -0.33 2.51", "H 1.04 -1.76 2.61", "H 0.96 -0.74 4.08", "H 2.09 -0.35 2.76"], "nearest_atoms_of_the_slab": ["Ta 0.00 0.00 0.00", "N -1.48 -1.54 0.59", "N -1.54 1.60 0.23", "N 1.66 -1.53 0.04", "N 1.61 1.60 0.07", "Ta -0.05 3.23 -0.09", "Ta 3.31 0.11 -0.09", "Ta -0.06 -3.00 -0.08", "Ta -2.91 -0.09 -0.05", "N -1.46 4.69 0.64", "Ta -2.90 3.26 -0.06", "Ta 3.30 3.05 -0.08", "Ta 3.30 -3.16 -0.08", "N 4.76 -1.52 0.24", "N 1.66 4.69 0.06", "N 1.59 -4.62 0.06", "N 4.71 1.58 0.63"]}}, "as_the_other_functionals_relaxed_it": {"rev-vdW-DF2": {"lattice_longer_by_percent": 0.4, "bond_from_its_N_to_Ta_ang": 2.35}, "vdW-DF2": {"lattice_longer_by_percent": 2.9, "bond_from_its_N_to_Ta_ang": 2.43, "note": "Relaxed again without the adsorbate, its slab ended 0.05 eV below its first form in this functional, and its energies count from that lower one."}}, "orbital_levels_from_the_vacuum_eV": {"about": "An empty level within 1.2 eV of the vacuum is left out.", "r²SCAN+rVV10": {"free_adsorbate": {"highest_filled": -5.28}}}, "runs_below": "They are those on the slab with its adsorbate, and any that ran out of memory. The references' had like inputs, and are left out with their warnings. The first steps were stopped after six on purpose, which the DFT code can call a failure.", "run_times": ["run in the DFT code that needed more memory, 14 runs: 126 to 369 s each on 8 vCPUs (AMD EPYC).", "relaxations with a learned potential, and not DFT (106 atoms): 35 s on one shared H100.", "search for poses with the learned potential PET-MAD-S 1.6.0 and D3 (106 atoms): 959 s on 16 vCPUs (AMD EPYC).", "r²SCAN+rVV10 first steps from several poses in the DFT code, 3 runs (106 atoms): 1,466 to 2,997 s each on 16 vCPUs (AMD EPYC).", "r²SCAN+rVV10 relaxation, 4 runs (106 atoms): 1,495 to 2,534 s each on 16 vCPUs (AMD EPYC).", "r²SCAN+rVV10 single point, 3 runs (106 atoms): 723 to 954 s each on 16 vCPUs (AMD EPYC).", "rev-vdW-DF2 relaxation (106 atoms): 1,237 s on 16 vCPUs (AMD EPYC).", "rev-vdW-DF2 single point (106 atoms): 152 s on 16 vCPUs (AMD EPYC).", "vdW-DF2 relaxation (106 atoms): 992 s on 16 vCPUs (AMD EPYC).", "vdW-DF2 single point (106 atoms): 202 s on 16 vCPUs (AMD EPYC)."]}